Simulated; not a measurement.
{"formula": "BiGeTe3", "space_group": "P-31m", "property": "lattice thermal conductivity", "of": {"temperature_K": 300}, "method": {"name": "the phonons' Boltzmann equation with three-phonon, four-phonon and isotope scattering, and wave-like tunnelling between branches, on forces from r²SCAN+rVV10", "program": "The DFT code, phono3py 4.13 and FourPhonon 1.3, with our own scripts for the force constants", "known_error": "In our test of r²SCAN+rVV10 near 300 K on 14 crystals of layers or chains, and none of molecules, it was typically a factor of 1.4 from the measured value, and mostly too high."}, "notes": ["The crystal is taken as perfectly ordered, and any mixing of its elements on one kind of site, as in a solid solution, would usually lower the conductivity, and greatly if their masses differ widely.", "The conductivity is a mean over directions, for the perfect lattice as it is at 0 K, whether or not that survives to this temperature.", "The force constants were fitted to the forces in 96 randomly displaced supercells, with Born charges found by perturbation theory with r²SCAN.", "Across weak bonds the value is the least sure: in three layered crystals, other random supercells moved it by 11 to 24%, and the ratio of the best direction to the worst by up to 37%.", "The strongest bonds set the cubic forces' share, which says little of a loosely held atom.", "The carriers' medians are weighted by the heat that each mode carries, and that of the free path needn't be the product of the other two. These medians follow whichever modes still carry the heat, so more scattering can raise them.", "The carriers' speed along a direction is only its part that way, and the figures that name no direction are of the mean.", "Branches are counted from the lowest at each wavevector.", "The phonons' mesh has 891 wavevectors, and a listed mode's share of the heat is that of all its equivalent wavevectors together. The modes nearest Γ also stand for the longer waves that the mesh misses, so their shares, and those of the lowest frequencies, depend on the mesh.", "Tunnelling between branches is in the conductivity, and is left out of the shares of the heat and of the medians.", "The grains' walls are taken to scatter every phonon. The values by axis within one grain have the bulk crystal's tunnelling.", "Wavevectors q are in the reciprocal axes of the conventional cell.", "The vibrations are calculated without spin–orbit coupling, which can shift them with such heavy atoms.", "The remaining notes are on the crystal's structure and ground state.", "Without spin–orbit coupling, the gap in r²SCAN+rVV10 of a compound of Pb, Bi or Po can be far wider than the real one, as it is in PbTe and Bi₂Te₃.", "With spin–orbit coupling a gap in r²SCAN+rVV10 is usually too narrow, so it needn't be nearer the real one than the gap without."], "values": {"conductivity_W_per_m_K": 2.0, "conductivity_by_axis_W_per_m_K": {"a": 2.5, "b": 2.5, "c": 0.87}, "isotopically_pure_conductivity_W_per_m_K": 2.0, "conductivity_in_100_nm_grains_W_per_m_K": 1.3, "conductivity_by_axis_within_one_100_nm_grain_W_per_m_K": {"a": 1.7, "b": 1.7, "c": 0.54}, "frequency_below_which_heat_is_carried_in_100_nm_grains_cm-1": {"50%": 31, "90%": 76}, "percent_of_heat_by_the_lowest_three_branches_in_100_nm_grains": 50, "lattice_thermal_diffusivity_mm2_per_s": 1.7, "isochoric_heat_capacity_MJ_per_m3_K": 1.18, "heat_carriers": {"median_free_path_nm": 45, "median_speed_km_per_s": 1.4, "median_lifetime_ps": 28, "percent_of_heat_capacity_that_carries_half_the_heat": 1.3}, "heat_carriers_along_the_best_direction": {"median_speed_km_per_s": 1.1, "median_lifetime_ps": 26, "percent_of_heat_capacity_that_carries_half_the_heat": 0.85}, "heat_carriers_along_the_worst_direction": {"median_speed_km_per_s": 0.77, "median_lifetime_ps": 53, "percent_of_heat_capacity_that_carries_half_the_heat": 0.31}, "frequency_below_which_heat_is_carried_cm-1": {"50%": 24, "90%": 55}, "percent_of_heat_by_frequency_cm-1": {"0 to 10": 7, "10 to 20": 32, "20 to 30": 21, "30 to 40": 13, "40 to 50": 12, "50 to 60": 7, "60 to 70": 1, "70 to 80": 1, "80 to 90": 2, "over 90": 4}, "percent_of_heat_by_branch": {"1": 23, "2": 18, "3": 19, "4": 20, "5": 5, "6": 3, "7 to 30": 12}, "modes_that_carry_the_most_heat": [{"branch": 3, "at": "q = (1/9, 0, 1/11)", "equivalent_wavevectors": 12, "frequency_cm-1": 19, "speed_km_per_s": 2.7, "lifetime_ps": 55, "percent_of_heat": 5.7}, {"branch": 3, "at": "q = (1/9, 0, 0)", "equivalent_wavevectors": 6, "frequency_cm-1": 18, "speed_km_per_s": 2.9, "lifetime_ps": 77, "percent_of_heat": 5.6}, {"branch": 2, "at": "q = (1/9, 0, 1/11)", "equivalent_wavevectors": 12, "frequency_cm-1": 11, "speed_km_per_s": 1.8, "lifetime_ps": 87, "percent_of_heat": 4.0}, {"branch": 1, "at": "q = (1/9, 0, 1/11)", "equivalent_wavevectors": 12, "frequency_cm-1": 9, "speed_km_per_s": 1.4, "lifetime_ps": 120, "percent_of_heat": 3.3}, {"branch": 2, "at": "q = (1/9, 0, 0)", "equivalent_wavevectors": 6, "frequency_cm-1": 11, "speed_km_per_s": 1.8, "lifetime_ps": 74, "percent_of_heat": 2.1}, {"branch": 3, "at": "q = (1/9, 0, 2/11)", "equivalent_wavevectors": 12, "frequency_cm-1": 22, "speed_km_per_s": 2.1, "lifetime_ps": 40, "percent_of_heat": 2.1}, {"branch": 3, "at": "q = (0, 0, 1/11)", "equivalent_wavevectors": 2, "frequency_cm-1": 8, "speed_km_per_s": 2.0, "lifetime_ps": 230, "percent_of_heat": 1.8}, {"branch": 1, "at": "q = (1/9, 0, 2/11)", "equivalent_wavevectors": 12, "frequency_cm-1": 13, "speed_km_per_s": 1.5, "lifetime_ps": 72, "percent_of_heat": 1.8}], "heat_capacity_weighted_anharmonic_linewidth_percent_of_frequency": 1.7, "cubic_forces_at_classical_thermal_displacements_percent_of_harmonic": 20, "four_phonon_percent_of_heat_carrying_phonons_scattering": 8, "tunnelling_percent_of_conductivity": 4}, "structure": {"cell": {"a": 7.359, "c": 7.258}, "sites": [["Bi", "2c", "1/3", "2/3", 0], ["Ge", "2e", 0, 0, 0.1661], ["Te", "6k", 0.3349, 0, 0.277]], "relaxed_in": "r²SCAN+rVV10", "starting_structure": "a calculated one, made by putting other elements into a structure from the Materials Project or the Crystallography Open Database and relaxing it with the learned potential PET-OMat"}, "ground_state": {"method": "r²SCAN+rVV10", "program": "dft", "energy_above_hull_meV_per_atom": 0, "magnetic_order": "none"}, "notes_on_the_results": {"notes": ["The conductivity would be 10% higher without four-phonon scattering, and 3% lower in the relaxation-time approximation.", "Our own correction for the longest sound waves, which phono3py's mesh samples poorly, gives 10% of the conductivity.", "Tunnelling isn't calculated again for the mean values without four-phonon scattering, with one isotope of each element and in grains, but is held at 0.08 W/(m K).", "By the fitted force constants, the lowest optical mode at Γ is 23 cm⁻¹, with 50% of its kinetic energy on Bi and 50% on Te; and the lowest mode of the waves that double the cell, at A, is 16 cm⁻¹, moving the atoms mostly perpendicular to c, with 52% of its kinetic energy on Te, 37% on Bi and 11% on Ge. Under 40 cm⁻¹ the fit can be off by tens of cm⁻¹, and can hide a weak instability.", "A separate calculation of its harmonic spectrum, by frozen waves, found no imaginary mode at its own wavevectors."]}, "run_times": {"this_property": ["Drawing of randomly displaced supercells: 1 s on 4 vCPUs (AMD EPYC).", "r²SCAN+rVV10 single point, 100 runs: from 9 s (30 atoms, 2×2×2 k-mesh) to 33 s (50 atoms, 12 k-points) on 16 vCPUs (AMD EPYC), summing to 30 min.", "r²SCAN DFPT permittivity and Born charges with their ground state (10 atoms, 5×5×5 k-mesh, further k-points of its own for the field's response): 67 s on 16 vCPUs (AMD EPYC).", "phono3py and FourPhonon, phonon Boltzmann transport with three-phonon scattering and randomly sampled four-phonon processes, after a fit of force constants to given forces (10 atoms, 891 three-phonon q-points): 4.2 min on 16 vCPUs (AMD EPYC).", "Together these used 9.3 vCPU-hours."]}}